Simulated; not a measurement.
{"material": "amorphous SiO₂/largely crystalline HfO₂ with an oxide layer of 75% Ge and 25% Gd", "family": "dipole layers between amorphous silica and largely crystalline hafnia", "design": {"dopant": "Gd", "codopant": "Ge", "share": 75}, "added_cations_1e14_per_cm2": {"Gd": 1.81, "Ge": 5.44}, "method": "Learned potentials made this structure. NEP89 quenched the two films, and PET-MAD relaxed them, and then, with every mass set to 25 u, melted the middle of the stack at 5000 K, held it at 3200 K for 4.5 ps, cooled it to 1400 K in 9 ps and then to 100 K, and relaxed it. r²SCAN in VASP at 420 eV (PAW, Γ point, dipole correction) then relaxed it for up to 12 steps, towards 0.12 eV/Å. Atoms tagged 0 stayed where the potentials put them, and those tagged 2 moved as one body. A threshold shift is the vacuum step of a blank, which is the same stack with a layer of HfO₂, less this stack's. The learned potential is poor for open 4f shells, so it melted Y in place of Gd, and only the DFT relaxation tells the two apart. There Gd is trivalent, with its 4f electrons held in the core, so their levels are left out of the gap. Our DFT code has no PAW file of Eu, Gd or Yb with 4f in the core, so VASP calculated these cells. The undoped ones are our DFT code's.", "check_against_measurements": "This method missed its check: for six elements, differences between mean shifts were 0.32 V off, where 0.25 was allowed and predicting no change gives 0.44. That supports a large change's direction, and not its size. The other quantities are unchecked. Measured with Gd alone, in other stacks: about −0.35 V from a cap of unknown dose, though +0.11 V without the gate's silicon overlayer (Caraveo-Frescas et al., Applied Physics Letters, 2012). No measured shift was compared for Ge.", "limits": "There is no silicon channel, gate metal or fixed charge, and the layer was put at the interface by hand. The potentials have no explicit long-range electrostatics. PET-MAD's energies favour large dipoles more than r²SCAN's do, so it probably exaggerates differences between layers. The slab's free faces can set its gap. The melt's height is fixed by an assumed volume for each oxide, which the added thickness mostly repeats.", "note": "This is one small glass. Its step scatters from glass to glass by 0.6 to 1.2 V, depending on the layer, so only the mean of many is a prediction. A state's shares are of its weight inside VASP's PAW spheres, and another division would give other shares.", "zero_of_the_shifts": "The blank only adds HfO₂ to HfO₂, which should shift nothing, yet its vacuum step lies 0.26 ± 0.05 V from that of the stack with no layer, for an unknown cause. So the zero of these shifts is unsure by about that much, and those from the blank were mostly more negative than the measured ones. This layer's mean shift is negative from the blank and positive from the stack with no layer, so the calculation doesn't show which way it moves a threshold.", "threshold_shift_of_all_cells_V": {"mean": -0.176, "standard_error": 0.08, "cells": 125, "mean_from_the_stack_with_no_layer": 0.092}, "r2SCAN": {"vacuum_step_hafnia_less_silica_eV": -0.573, "slab_gap_eV": 3.58, "highest_filled_state_shares": {"O": 0.94, "Si": 0.0, "Hf": 0.06, "Ge": 0.0, "Gd": 0.0}, "lowest_empty_state_shares": {"O": 0.45, "Si": 0.02, "Hf": 0.09, "Ge": 0.41, "Gd": 0.03}, "threshold_shift_V": -0.403, "largest_force_left_eV_per_angstrom": 0.076, "dopants": {"Gd": {"effective_coordination_number": 4.71, "oxygen_bond_angstrom": 2.3, "share_of_its_oxygens_on_Si": 0.2, "share_of_its_oxygens_on_Hf": 0.9}, "Ge": {"effective_coordination_number": 3.96, "oxygen_bond_angstrom": 1.769, "share_of_its_oxygens_on_Si": 0.21, "share_of_its_oxygens_on_Hf": 0.53}}, "Si_O_Si_bridges": 45, "oxygens_on_one_Si": 6, "O_O_bonds": 0}, "structure_from_the_learned_potentials": {"cell_angstrom": [10.5, 10.5, 29.0], "elements": "O O O O O O Si O Si Si Si O O O O O Si Si Si O O O O O O Si Si Si O O O Si O O O O Si O O O O Si O O O O Si Si O O Si Si O O Si O O O O O Si Si Si Si O O O Si O O O Si O O Hf O O Hf O Hf O O O Hf O Hf O O O O Hf O Hf Hf Hf Hf O O O O O O Hf O O O Hf O Hf O O O O Hf O O Hf Hf O O O Hf O O Hf O Hf O O O Hf Hf O O O Hf Hf O O O O Hf O O O O O O Ge O Ge O Ge Ge O O Gd O O Ge O O O O O Gd Ge", "tags": "10111001101101000101001001100010000101111001000010001111001111100101010121112212222122111221211121121122211112112222121221122112211122122111222111111111111111111111111", "positions_angstrom": [[8.064, 2.312, 10.105], [5.072, 6.774, 6.332], [4.092, 7.831, 9.421], [8.873, 1.142, 12.471], [2.202, 8.124, 11.276], [7.881, 7.636, 5.995], [1.552, 8.604, 6.337], [6.462, 8.18, 10.652], [4.375, 5.087, 9.55], [4.148, 9.952, 6.17], [7.124, 9.632, 10.855], [3.278, 5.734, 10.542], [2.979, 3.093, 6.239], [2.53, 3.43, 11.714], [3.766, 5.393, 8.062], [9.77, 1.144, 8.426], [4.413, 2.364, 6.47], [4.579, 0.323, 12.405], [8.202, 1.289, 8.83], [4.617, 3.604, 10.104], [1.189, 4.68, 7.821], [5.832, 3.13, 6.162], [0.508, 10.01, 12.33], [2.469, 7.542, 7.202], [9.342, 5.638, 5.274], [2.674, 7.164, 10.083], [1.723, 9.666, 11.35], [9.357, 4.074, 5.72], [6.7, 7.83, 8.186], [0.802, 9.751, 7.201], [1.301, 6.778, 9.34], [0.252, 5.694, 8.682], [4.373, 0.968, 5.622], [9.897, 6.681, 7.681], [2.63, 5.498, 5.739], [5.793, 5.85, 9.641], [3.447, 0.871, 8.624], [7.337, 3.267, 12.561], [1.055, 9.993, 9.865], [9.838, 3.382, 11.759], [8.608, 5.682, 12.158], [7.42, 2.819, 6.442], [1.883, 1.278, 8.44], [0.859, 5.449, 12.121], [0.444, 3.66, 5.632], [4.423, 2.023, 8.059], [1.805, 4.212, 6.364], [0.62, 0.262, 8.44], [5.876, 10.452, 11.512], [3.784, 10.035, 7.762], [9.432, 7.019, 6.141], [6.34, 7.835, 6.609], [3.081, 10.268, 12.098], [9.872, 5.128, 9.883], [5.718, 7.458, 9.45], [5.434, 8.132, 16.958], [8.34, 2.939, 5.034], [7.462, 1.465, 7.376], [4.553, 2.014, 12.362], [3.611, 1.224, 10.211], [3.765, 2.628, 11.06], [9.934, 4.976, 11.504], [2.16, 4.678, 12.748], [3.541, 6.37, 6.787], [8.438, 3.956, 7.118], [7.596, 10.397, 9.482], [2.795, 9.296, 5.464], [8.497, 2.491, 11.692], [5.598, 9.187, 6.044], [8.414, 9.304, 11.771], [0.24, 7.899, 5.598], [9.438, 10.139, 12.719], [7.795, 3.022, 21.948], [0.457, 0.176, 16.553], [0.03, 0.687, 18.646], [3.664, 1.415, 20.297], [7.794, 10.024, 21.948], [3.956, 1.269, 22.445], [3.386, 5.694, 13.047], [1.291, 6.518, 23.54], [7.838, 1.271, 23.905], [10.323, 6.52, 22.146], [10.322, 3.02, 22.148], [4.798, 1.359, 18.407], [2.585, 4.768, 23.916], [1.291, 3.018, 23.54], [9.221, 2.242, 17.724], [9.097, 8.031, 20.214], [6.222, 2.942, 17.916], [7.838, 4.77, 23.903], [6.545, 3.017, 23.534], [3.532, 8.19, 20.37], [9.208, 4.769, 22.432], [7.507, 1.458, 16.951], [2.516, 3.396, 19.878], [7.913, 9.863, 19.771], [0.145, 1.268, 23.961], [5.966, 5.922, 18.963], [4.481, 9.843, 18.758], [5.398, 1.267, 23.966], [0.989, 3.882, 16.861], [0.726, 2.45, 19.385], [1.291, 10.017, 23.541], [0.144, 4.77, 23.962], [2.544, 6.522, 21.959], [8.694, 5.458, 17.805], [10.13, 3.984, 18.431], [2.51, 0.788, 18.063], [4.952, 7.831, 18.79], [10.321, 10.018, 22.149], [9.43, 9.634, 14.226], [8.977, 9.921, 18.001], [5.069, 10.018, 22.153], [6.545, 6.517, 23.534], [2.586, 1.272, 23.917], [5.398, 8.267, 23.966], [5.162, 4.532, 17.667], [9.208, 1.269, 22.433], [5.305, 7.936, 14.137], [2.543, 3.023, 21.957], [7.796, 6.522, 21.947], [7.882, 6.428, 19.796], [6.247, 5.43, 16.276], [2.586, 8.271, 23.914], [3.957, 8.268, 22.443], [6.626, 8.248, 19.799], [5.6, 9.448, 15.533], [5.398, 4.768, 23.965], [7.837, 8.27, 23.902], [0.71, 7.911, 16.296], [2.826, 10.059, 19.866], [9.477, 9.083, 16.093], [0.144, 8.267, 23.962], [5.069, 3.018, 22.153], [3.986, 3.954, 15.858], [6.545, 10.017, 23.535], [9.209, 8.268, 22.432], [3.34, 6.536, 15.514], [9.274, 0.799, 20.244], [3.71, 3.168, 18.3], [5.07, 6.517, 22.151], [3.956, 4.768, 22.444], [2.543, 10.024, 21.958], [6.694, 0.674, 18.842], [7.446, 10.151, 15.922], [3.658, 4.904, 20.377], [4.981, 0.205, 13.96], [2.591, 1.762, 15.384], [2.432, 7.744, 16.402], [8.284, 7.529, 16.101], [7.936, 5.851, 16.231], [1.19, 4.945, 19.351], [4.556, 6.377, 14.175], [2.19, 0.373, 16.374], [3.092, 9.399, 15.921], [9.084, 4.872, 20.215], [5.199, 2.41, 14.645], [7.129, 2.486, 15.369], [5.147, 0.884, 16.483], [7.559, 4.861, 13.34], [2.909, 7.288, 18.058], [1.698, 4.014, 14.151], [1.028, 9.481, 19.39], [5.828, 5.15, 13.635], [8.534, 5.024, 14.794], [1.672, 6.918, 19.939], [2.243, 3.523, 15.731]]}, "structure_after_r2SCAN": {"cell_angstrom": [10.5, 10.5, 29.0], "elements": "O O O O O O Si O Si Si Si O O O O O Si Si Si O O O O O O Si Si Si O O O Si O O O O Si O O O O Si O O O O Si Si O O Si Si O O Si O O O O O Si Si Si Si O O O Si O O O Si O O Hf O O Hf O Hf O O O Hf O Hf O O O O Hf O Hf Hf Hf Hf O O O O O O Hf O O O Hf O Hf O O O O Hf O O Hf Hf O O O Hf O O Hf O Hf O O O Hf Hf O O O Hf Hf O O O O Hf O O O O O O Ge O Ge O Ge Ge O O Gd O O Ge O O O O O Gd Ge", "tags": "10111001101101000101001001100010000101111001000010001111001111100101010121112212222122111221211121121122211112112222121221122112211122122111222111111111111111111111111", "positions_angstrom": [[8.042, 2.297, 10.093], [5.072, 6.774, 6.332], [4.074, 7.807, 9.401], [8.864, 1.051, 12.444], [2.172, 8.078, 11.276], [7.881, 7.636, 5.995], [1.552, 8.604, 6.337], [6.403, 8.178, 10.642], [4.36, 5.059, 9.559], [4.148, 9.952, 6.17], [7.095, 9.616, 10.824], [3.265, 5.713, 10.544], [2.979, 3.093, 6.239], [2.387, 3.286, 11.614], [3.766, 5.393, 8.062], [9.77, 1.144, 8.426], [4.413, 2.364, 6.47], [4.54, 0.262, 12.372], [8.202, 1.289, 8.83], [4.576, 3.577, 10.132], [1.189, 4.68, 7.821], [5.832, 3.13, 6.162], [0.457, 9.904, 12.342], [2.469, 7.542, 7.202], [9.342, 5.638, 5.274], [2.668, 7.138, 10.082], [1.676, 9.613, 11.351], [9.357, 4.074, 5.72], [6.7, 7.83, 8.186], [0.802, 9.751, 7.201], [1.3, 6.774, 9.321], [0.252, 5.694, 8.682], [4.373, 0.968, 5.622], [9.897, 6.681, 7.681], [2.63, 5.498, 5.739], [5.782, 5.825, 9.633], [3.447, 0.871, 8.624], [7.288, 3.151, 12.533], [1.036, 9.985, 9.863], [9.8, 3.314, 11.734], [8.541, 5.589, 12.167], [7.42, 2.819, 6.442], [1.883, 1.278, 8.44], [0.793, 5.356, 12.138], [0.444, 3.66, 5.632], [4.423, 2.023, 8.059], [1.805, 4.212, 6.364], [0.62, 0.262, 8.44], [5.864, 10.469, 11.476], [3.784, 10.035, 7.762], [9.432, 7.019, 6.141], [6.34, 7.835, 6.609], [3.034, 10.235, 12.056], [9.867, 5.118, 9.878], [5.7, 7.434, 9.438], [5.172, 7.856, 16.871], [8.34, 2.939, 5.034], [7.462, 1.465, 7.376], [4.474, 1.956, 12.385], [3.642, 1.17, 10.201], [3.72, 2.572, 11.061], [9.872, 4.912, 11.497], [2.026, 4.463, 12.734], [3.541, 6.37, 6.787], [8.438, 3.956, 7.118], [7.592, 10.385, 9.46], [2.795, 9.296, 5.464], [8.47, 2.408, 11.69], [5.598, 9.187, 6.044], [8.384, 9.233, 11.714], [0.24, 7.899, 5.598], [9.384, 10.031, 12.714], [7.581, 2.629, 21.847], [0.204, -0.088, 16.496], [-0.185, 0.366, 18.586], [3.445, 1.033, 20.225], [7.58, 9.63, 21.848], [3.742, 0.876, 22.344], [3.347, 5.343, 13.0], [1.077, 6.124, 23.44], [7.625, 0.878, 23.804], [10.109, 6.126, 22.046], [10.108, 2.626, 22.048], [4.602, 0.999, 18.393], [2.372, 4.375, 23.816], [1.077, 2.624, 23.44], [8.997, 1.93, 17.725], [8.92, 7.646, 20.134], [5.99, 2.597, 17.93], [7.624, 4.377, 23.803], [6.332, 2.624, 23.434], [3.298, 7.815, 20.276], [8.994, 4.376, 22.332], [7.303, 1.141, 16.957], [2.307, 3.028, 19.803], [7.717, 9.503, 19.693], [-0.069, 0.875, 23.86], [5.755, 5.62, 18.929], [4.284, 9.5, 18.716], [5.185, 0.874, 23.865], [0.736, 3.612, 16.829], [0.517, 2.109, 19.315], [1.078, 9.624, 23.44], [-0.07, 4.376, 23.862], [2.331, 6.128, 21.858], [8.491, 5.172, 17.798], [9.91, 3.653, 18.432], [2.273, 0.408, 18.027], [4.728, 7.506, 18.705], [10.107, 9.625, 22.049], [9.283, 9.457, 14.191], [8.771, 9.596, 17.935], [4.855, 9.625, 22.052], [6.331, 6.124, 23.433], [2.372, 0.878, 23.817], [5.184, 7.874, 23.865], [4.899, 4.174, 17.762], [8.995, 0.875, 22.332], [5.106, 7.751, 14.069], [2.33, 2.63, 21.857], [7.582, 6.129, 21.847], [7.657, 6.076, 19.72], [6.016, 5.028, 16.33], [2.372, 7.877, 23.814], [3.744, 7.875, 22.343], [6.445, 7.909, 19.666], [5.39, 9.212, 15.485], [5.184, 4.375, 23.865], [7.624, 7.876, 23.802], [0.458, 7.647, 16.229], [2.608, 9.687, 19.785], [9.232, 8.798, 16.032], [-0.07, 7.874, 23.862], [4.856, 2.625, 22.052], [3.735, 3.776, 15.921], [6.332, 9.624, 23.434], [8.995, 7.875, 22.332], [3.048, 6.34, 15.328], [9.07, 0.439, 20.179], [3.458, 2.745, 18.207], [4.856, 6.124, 22.051], [3.742, 4.374, 22.344], [2.33, 9.631, 21.858], [6.5, 0.319, 18.816], [7.242, 9.856, 15.886], [3.585, 4.436, 20.243], [4.905, 0.045, 13.92], [2.39, 1.522, 15.383], [2.191, 7.494, 16.318], [8.032, 7.243, 16.07], [7.684, 5.553, 16.244], [1.004, 4.599, 19.336], [4.398, 6.175, 14.132], [1.941, 0.106, 16.316], [2.848, 9.15, 15.828], [8.873, 4.505, 20.149], [5.025, 2.255, 14.724], [6.984, 2.196, 15.393], [4.964, 0.584, 16.466], [7.474, 4.734, 13.319], [2.659, 7.012, 17.972], [1.547, 3.742, 14.099], [0.791, 9.153, 19.335], [5.762, 5.037, 13.631], [8.38, 4.782, 14.815], [1.284, 6.658, 19.877], [2.018, 3.282, 15.723]]}, "run_times": ["melt and quench of 2 cells with the learned potential PET-MAD, 64 runs (167 atoms): 2,115 to 6,260 s each on 4 vCPUs (AMD EPYC, Intel Xeon).", "r²SCAN relaxation in VASP, 127 runs (167 atoms): 898 to 16,058 s each on 16 vCPUs (AMD EPYC, Intel Xeon).", "HSE06 single point in VASP, 4 runs (167 atoms): 1,691 to 2,529 s each on 16 vCPUs (AMD EPYC).", "r²SCAN relaxation in VASP, with no result as it passed its time limit: 24,004 s on 16 vCPUs (AMD EPYC)."]}